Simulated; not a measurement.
{"formula": "BaHBr", "space_group": "P4/nmm", "property": "dielectric response", "method": {"name": "r²SCAN perturbation theory for the field, and r²SCAN+rVV10 finite displacements for the vibrations, at 0 K", "program": "dft", "known_error": "In our tests against measurements, in r²SCAN, electronic permittivities of main-group and closed-shell compounds were typically 4% too high (65 crystals), and static ones under 20 were 4% off (85, mostly measured at room temperature)."}, "notes": ["The indices and the reflectance, at normal incidence, hold well below the gap and above the vibrations, and the polarisability is by Clausius and Mossotti's relation. A single permittivity is a mean over directions, and the single index and the reflectance follow from the mean electronic permittivity. The principal indices are listed lowest first, and the birefringence is their spread.", "Tensors have x along a and y in the plane of a and b, and a Born tensor is that of the atom at its site's listed position, with a row for each direction of the field.", "The listed frequencies are harmonic, at Γ and transverse, with each degenerate set given once. Stability away from Γ wasn't calculated.", "The remaining notes are on the crystal's structure and ground state.", "The gap in r²SCAN+rVV10 is typically 20 to 30% too narrow, by our tests."], "values": {"static_permittivity": 8.47, "electronic_permittivity": 3.72, "ionic_permittivity": 4.75, "refractive_index": 1.93, "principal_refractive_indices": [1.922, 1.932, 1.932], "birefringence": 0.009, "reflectance_below_the_gap": 0.101, "electronic_polarisability_Å3_per_formula_unit": 8.49, "static_permittivity_tensor": [[8.22, 0, 0], [0, 8.22, 0], [0, 0, 8.96]], "electronic_permittivity_tensor": [[3.73, 0, 0], [0, 3.73, 0], [0, 0, 3.7]], "born_charges_e": [{"site": "Ba", "mean": 2.41, "tensor": [[2.44, 0, 0], [0, 2.44, 0], [0, 0, 2.35]]}, {"site": "H", "mean": -1.07, "tensor": [[-1.1, 0, 0], [0, -1.1, 0], [0, 0, -1.0]]}, {"site": "Br", "mean": -1.35, "tensor": [[-1.34, 0, 0], [0, -1.34, 0], [0, 0, -1.35]]}], "infrared_active_frequencies_cm-1": [94, 101, 731, 873], "permittivity_that_each_adds": [1.47, 1.99, 1.0, 0.29], "other_optical_frequencies_cm-1": [73, 96, 112, 112, 770, 783], "highest_polar_longitudinal_frequency_cm-1": 970}, "structure": {"origin_choice": 2, "cell": {"a": 4.52, "c": 7.32}, "sites": [["Ba", "2c", 0.25, 0.25, 0.1943], ["H", "2a", 0.75, 0.25, 0], ["Br", "2c", 0.25, 0.25, 0.6568]], "relaxed_in": "r²SCAN+rVV10", "starting_structure": "a measured one from the Crystallography Open Database"}, "ground_state": {"method": "r²SCAN+rVV10", "program": "dft", "energy_above_hull_meV_per_atom": 0, "magnetic_order": "none"}, "notes_on_the_results": {"notes": ["Of the 4.75 that the ions add to the mean permittivity, 1.99 comes from the vibration at 101 cm⁻¹ (kinetic energy 63% Br and 37% Ba), 1.47 from that at 94 cm⁻¹ (63% Br and 37% Ba) and 1.00 from that at 731 cm⁻¹ (99% H). The polar vibrations' mean frequency, weighted by what each adds and taken over inverse squares, is 114 cm⁻¹.", "The lowest optical vibration's kinetic energy is 62% Ba and 38% Br, and the highest one's 100% H.", "The structure's symmetry forbids piezoelectricity."]}, "run_times": {"this_property": ["r²SCAN+rVV10 finite-difference Γ-point phonons with their ground state (6 atoms, 64 k-points): 23 s on 4 vCPUs (AMD EPYC 9R45).", "r²SCAN DFPT permittivity and Born charges with their ground state (6 atoms, 64 k-points, further k-points of its own for the field's response): 10 s on 4 vCPUs (AMD EPYC).", "Together these used 2.2 vCPU-minutes."]}}